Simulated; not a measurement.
{"reaction": "[Hf(OH)₆]²⁻ + H₂O₂ ⇌ [Hf(O₂)(OH)₄(H₂O)]²⁻ + H₂O", "what": "Exchange of hydroxide, oxide or water for H₂O₂, to give Hf(IV) with 1 × peroxide, at a net charge of −2", "ligand": {"name": "peroxide", "as_a_neutral_molecule": "H₂O₂", "SMILES_without_its_movable_protons,_and_with_its_donors_numbered": "[O-:1][O-:2]"}, "about": "An equilibrium in water at 25 °C and infinite dilution, of the sort that decides what wet etches, cleans and polishes dissolve and keep in solution. A complex here has one central atom, and is given in its lowest form found, with whatever number of bound waters that has. Ions and ligands are crossed to fill series, so many of these species would really precipitate, polymerise or react further, or form too slowly to be seen, and none of that is considered.", "series": ["Exchange of hydroxide, oxide or water for H₂O₂, to give M(IV) with 1 × peroxide, at a net charge of −2", "Exchange of hydroxide, oxide or water for L, with a charge of 0, to give Hf(IV) with 1 × L, at a net charge of −2", "Exchange of hydroxide, oxide or water for H₂O₂, to give Hf(IV) with n × peroxide, at a net charge of −2", "Exchange of hydroxide, oxide or water for H₂O₂, to give Hf(IV) with 1 × peroxide, at a net charge of q"], "method": {"solvent": "There are two models of the water, both inside a continuum. The fuller one gives each solute 12 explicit outer waters, beyond any that are bound to its centre. The other has no outer waters. The continuum has no hydrogen bonds, and hydrates small or highly charged ions too weakly, so without outer waters a reaction that neutralises charge is often too favourable by many powers of ten.", "structures": "The learned potential OrbMol-v2, with a cheap continuum and corrections from DFT, searched the number of bound waters, the donors, the protons' places, the shape and the conformation. The lowest forms were then relaxed in B3LYP-D4 by PySCF, in C-PCM water with SMD's radii, with def2-SVP on H to F, def2-TZVP on heavier atoms (less the main groups' f functions), and diffuse functions on N, chalcogens and halogens. They were ranked by their free energy in ωB97M-V, the main method, less 8 kJ/mol for each bound water, which is our estimate of its gain from outer waters. The lowest was given outer waters, as were any close second and any likely form with one or two more bound waters, which may last only among outer ones. The lowest of those was then taken, by that method and the potential's vibrations, or by DFT's own where those were in doubt. It's used in every method. The model with no outer waters uses the form from which that cluster was begun, which needn't be its own lowest. Except under its clusters, a species is described below as it is with no outer waters.", "outer_waters": "The learned potential searched about 250 arrangements of the outer waters on that form, and B3LYP-D4 relaxed the whole of the likeliest cluster in which the solute keeps its protons and ligands. Its vibrations are from one-sided differences of DFT's forces, less the potential's estimate of their anharmonic error. A solute X has the chemical potential of X(H₂O)₁₂, less that of (H₂O)₁₂ at a twelfth of the liquid's concentration. One minimum so stands for the liquid's many arrangements. Bound waters may come off as it relaxes, which leaves more than 12 outer ones, and those further ones are subtracted at water's own chemical potential. The solute's conformation isn't searched again among the waters, so it may keep an inner hydrogen bond that they would really open. A free ligand, or an ion with only water's ligands, usually has the mean of two or three independent searches. Any CCSD(T) value with outer waters is ωB97M-V's, plus what CCSD(T) changes in the reaction without them, in which each proton is for this counted as H₃O⁺ less H₂O. There is none if a species has another form among the waters.", "free_energies": "All methods share the terms for nuclear motion: a rigid rotor with B3LYP-D4's unscaled harmonic vibrations, from differences of its forces, with Grimme's free-rotor entropy for modes under about 100 cm⁻¹. Small imaginary wavenumbers, which waters' nearly free turns often give, count as real. The terms include the spin's multiplicity and the symmetry number, which for a complex and its clusters is that of its donors on the nearest ideal polyhedron, halved if it's chiral and its ligand isn't. A linear complex has the whole molecule's, if that is larger. Other forms, conformers and orbital degeneracy aren't counted. Solutes are at 1 mol/L, and water is the pure liquid.", "stand_ins": "So it searched again, with a closed-shell element standing in for the centre, for the forms and outer waters of [Hf(OH)₆]²⁻, and for the forms and outer waters of [Hf(O₂)(OH)₄(H₂O)]²⁻. DFT relaxed both results with the real element, and the second was taken if it was clearly lower or a new form.", "energies": "Final energies are single points by PySCF, in the def2-TZVPD basis with density fitting, in SMD's continuum of water at 25 °C, with SMD18's radii for Br and I and at least 2 Å for each metal. Elements past Kr have def2's scalar-relativistic core potentials, and there is no other relativity, no spin–orbit coupling and no counterpoise correction. The second continuum is C-PCM, with 1.2 times the van der Waals radii (1.32 Å for H, and at least 2.4 Å for metals) and no surface tensions. The values in a vacuum are on the same structures. There most ions with two or more negative charges don't bind their last electrons, which only the basis holds in. CCSD(T) is a composite estimate of its basis limit in a vacuum, with ωB97M-V's solvation energy added: Hartree–Fock in quadruple zeta, MP2's correlation extrapolated from triple and quadruple zeta (both by PySCF), and Psi4's DLPNO-CCSD(T) less its local MP2 in triple zeta, with its normal cut-offs, but for a tight one on pairs and looser ones on triples. The bases are jun-cc-pV(n+d)Z for H, B to F and Al to Cl, cc-pwCVnZ for the d block, and aug-cc-pwCVnZ less its highest diffuse shell for the heavier p block, with core potentials from Cu on. The d block's outer cores and the heavier p block's d shells are correlated, and other cores are frozen. On 14 small reactions of ours, the local approximation was 0.014 eV (0.6% of their mean size) from canonical CCSD(T) on average, and at most 0.04 eV (3%), and bound every complex a little too weakly.", "water": "With outer waters, a water molecule's chemical potential is the step from (H₂O)₁₂ to (H₂O)₁₃, by the means of about 16 searches of each. Without them, it's that of one molecule in the continuum, at 55.34 mol/L.", "properties": "Charges, spins and Wiberg's bond orders are of ωB97M-V's orbitals in SMD, in intrinsic atomic orbitals that are built on the free atoms' Hartree–Fock orbitals. The frontier levels are that calculation's too, where the lowest empty one is often a diffuse state, and the dipole is about the centre of mass.", "tests": "Of 464 species that were searched again with twice the starts, 13 came out over 14 kJ/mol lower with outer waters, which is 2.5 powers of ten in a constant, and 13 as much higher. The largest fall was 25 kJ/mol. Of 925 searches of outer waters on ions that had several, 1 ended over 25 kJ/mol above their middle one, or the lower of two. Such a stray is left out, but wouldn't be noticed in a complex with a ligand, which nearly always has only one. In 189 reactions with no outer waters, ωB97M-V/def2-QZVPPD was 2.9 kJ/mol from the main method on average (4.2% of their free energies' mean size). In 189 reactions with no outer waters, ωB97M-V by Psi4 was 0.9 kJ/mol from the main method on average (1.3% of their free energies' mean size).", "runs": "The runs below include those on rival forms, whose warnings needn't apply to the forms that are used."}, "doubts": ["Some of these results are doubtful; see the notes after them."], "results": [{"model": "with 12 outer waters", "equation": "[Hf(OH)₆]²⁻ + H₂O₂ ⇌ [Hf(O₂)(OH)₄(H₂O)]²⁻ + H₂O", "known_error": "We found too few measured constants of this sort to check it. As a rough guide, this is the check of our binding constants. Against 553 binding constants that were measured, or follow from measured constants, ωB97M-V's values with 12 outer waters were 2.5 powers of ten off on average (50% of their mean size), with a mean error of +1.8.", "scatter": "Independent searches of one solute's outer waters scatter by about 6 kJ/mol, which here is a standard deviation of about 1.3 in the value.", "log₁₀ K of exchange": {"ωB97M-V": 4.5, "PBE0-D3(BJ)": 5.0, "r²SCAN-D4": 6.1, "CCSD(T)": 6.8}, "agreement": "The 4 methods agree in sign, and span 2.3, or 51% of ωB97M-V's value. They share the structures and the model of the water, whose errors aren't in that spread."}, {"model": "with no outer waters", "equation": "[Hf(OH)₆]²⁻ + H₂O₂ ⇌ [Hf(O₂)(OH)₄(H₂O)]²⁻ + H₂O", "known_error": "We found too few measured constants of this sort to check it. As a rough guide, this is the check of our binding constants. Against 553 binding constants that were measured, or follow from measured constants, ωB97M-V's values with no outer waters were 9.3 powers of ten off on average (185% of their mean size), with a mean error of +9.3.", "log₁₀ K of exchange": {"ωB97M-V": 2.8, "PBE0-D3(BJ)": 3.0, "r²SCAN-D4": 4.7, "LC-ωPBE-D3(BJ)": 2.0, "CCSD(T)": 5.1}, "agreement": "The 5 methods agree in sign, and span 3.1, or 111% of ωB97M-V's value. They share the structures and the model of the water, whose errors aren't in that spread.", "in_another_continuum": {"ωB97M-V in C-PCM": 0.9}}], "free_energy's_parts_kJ_per_mol": {"ωB97M-V energy in a vacuum": 23.0, "ωB97M-V SMD solvation": -50.6, "B3LYP-D4 nuclear motion, with spin and symmetry": 11.5, "total with no outer waters": -16.2, "ωB97M-V change to the model with outer waters": -9.4, "total with 12 outer waters": -25.6}, "species": [{"species": "[Hf(OH)₆]²⁻", "spin": "singlet", "coordination_number": 6, "shape": "octahedral", "bonds_to_the_centre": [{"donor": "OH", "B3LYP-D4_lengths_Å": [2.108, 2.112, 2.114, 2.118, 2.126, 2.126], "ωB97M-V_bond_orders": [0.65, 0.64, 0.63, 0.62, 0.61, 0.61]}], "ωB97M-V_charges_e": {"Hf": 1.63, "OH, on average": -0.6}, "most_positive_proton": {"on": "O", "ωB97M-V_charge_e": 0.374, "B3LYP-D4_bond_length_Å": 0.967}, "ωB97M-V_levels_eV": {"highest filled": -9.742, "lowest empty": 0.902}, "ωB97M-V_dipole_D": 4.45, "ωB97M-V_SMD_solvation_energy_kJ_per_mol": -929.7, "CCSD_T1_diagnostic": 0.016, "B3LYP-D4_zero_point_energy_kJ_per_mol": 187.4, "B3LYP-D4_symmetric_stretch_of_the_bonds_to_the_centre_cm⁻¹": 537, "symmetry_number": 24, "searched": {"relaxations by the learned potential": 528, "constitutions ranked by DFT": 17, "forms that DFT began to relax": 11}, "its_clusters_with_outer_waters": [{"hydrogen_bonds_given_to_the_outer_waters": 6, "hydrogen_bonds_taken_from_them": 11, "ωB97M-V_charge_on_them_e": -0.8, "B3LYP-D4_bonds_to_the_centre_Å": {"OH": [2.093, 2.116, 2.118, 2.132, 2.136, 2.139]}, "ωB97M-V_chemical_potential_less_that_with_no_outer_waters_kJ_per_mol": -43.4}, {"hydrogen_bonds_given_to_the_outer_waters": 4, "hydrogen_bonds_taken_from_them": 11, "ωB97M-V_charge_on_them_e": -0.84, "B3LYP-D4_bonds_to_the_centre_Å": {"OH": [2.063, 2.105, 2.118, 2.138, 2.14, 2.162]}, "ωB97M-V_chemical_potential_less_that_with_no_outer_waters_kJ_per_mol": -56.5}, {"hydrogen_bonds_given_to_the_outer_waters": 4, "hydrogen_bonds_taken_from_them": 11, "ωB97M-V_charge_on_them_e": -0.83, "B3LYP-D4_bonds_to_the_centre_Å": {"OH": [2.102, 2.112, 2.114, 2.127, 2.134, 2.139]}, "ωB97M-V_chemical_potential_less_that_with_no_outer_waters_kJ_per_mol": -53.1}]}, {"species": "H₂O₂", "spin": "singlet", "the_ligands'_movable_protons_are_on": {"O": 2}, "most_positive_proton": {"on": "O", "ωB97M-V_charge_e": 0.427, "B3LYP-D4_bond_length_Å": 0.975}, "ωB97M-V_most_negative_donor's_charge_e": -0.43, "ωB97M-V_levels_eV": {"highest filled": -11.226, "lowest empty": 1.436}, "ωB97M-V_dipole_D": 2.77, "ωB97M-V_SMD_solvation_energy_kJ_per_mol": -37.8, "CCSD_T1_diagnostic": 0.012, "B3LYP-D4_zero_point_energy_kJ_per_mol": 68.7, "symmetry_number": 2, "searched": {"relaxations by the learned potential": 88, "constitutions ranked by DFT": 1, "forms that DFT began to relax": 1}, "its_clusters_with_outer_waters": [{"hydrogen_bonds_given_to_the_outer_waters": 2, "hydrogen_bonds_taken_from_them": 3, "ωB97M-V_charge_on_them_e": 0.06, "ωB97M-V_chemical_potential_less_that_with_no_outer_waters_kJ_per_mol": 17.4}, {"hydrogen_bonds_given_to_the_outer_waters": 2, "hydrogen_bonds_taken_from_them": 3, "ωB97M-V_charge_on_them_e": 0.05, "ωB97M-V_chemical_potential_less_that_with_no_outer_waters_kJ_per_mol": 14.0}, {"hydrogen_bonds_given_to_the_outer_waters": 2, "hydrogen_bonds_taken_from_them": 3, "ωB97M-V_charge_on_them_e": 0.04, "ωB97M-V_chemical_potential_less_that_with_no_outer_waters_kJ_per_mol": 11.1}]}, {"species": "[Hf(O₂)(OH)₄(H₂O)]²⁻", "spin": "singlet", "coordination_number": 7, "shape": "distorted pentagonal bipyramidal", "opposite_each_other": ["H₂O and O of O₂", "H₂O and O of O₂", "OH and OH"], "bonds_to_the_centre": [{"donor": "O of O₂", "B3LYP-D4_lengths_Å": [2.089, 2.089], "ωB97M-V_bond_orders": [0.59, 0.59]}, {"donor": "OH", "B3LYP-D4_lengths_Å": [2.121, 2.123, 2.134, 2.14], "ωB97M-V_bond_orders": [0.61, 0.61, 0.59, 0.59]}, {"donor": "H₂O", "B3LYP-D4_lengths_Å": [2.45], "ωB97M-V_bond_orders": [0.23]}], "ωB97M-V_charges_e": {"Hf": 1.59, "O₂": -1.25, "OH, on average": -0.62, "H₂O": 0.13}, "most_positive_proton": {"on": "O", "ωB97M-V_charge_e": 0.424, "B3LYP-D4_bond_length_Å": 0.971}, "ωB97M-V_levels_eV": {"highest filled": -8.332, "lowest empty": 0.897}, "ωB97M-V_dipole_D": 10.95, "ωB97M-V_SMD_solvation_energy_kJ_per_mol": -987.4, "CCSD_T1_diagnostic": 0.0175, "B3LYP-D4_zero_point_energy_kJ_per_mol": 201.8, "symmetry_number": 2, "searched": {"relaxations by the learned potential": 792, "constitutions ranked by DFT": 83, "forms that DFT began to relax": 19}, "other_forms": [{"form": "[Hf(HO₂)(OH)₅]²⁻", "spin": "singlet", "shape": "octahedral", "donors": {"O of HO₂": 1, "OH": 5}, "the_ligands'_movable_protons_are_on": {"O": 1}, "free_energy_above_it_with_no_outer_waters_kJ_per_mol": {"ωB97M-V": 1.1, "PBE0-D3(BJ)": -1.5, "r²SCAN-D4": 4.0, "LC-ωPBE-D3(BJ)": -2.6}}, {"form": "[Hf(O₂)(OH)₄]²⁻", "spin": "singlet", "shape": "trigonal prismatic", "donors": {"O of O₂": 2, "OH": 4}, "free_energy_above_it_with_no_outer_waters_kJ_per_mol": {"ωB97M-V": -5.8, "PBE0-D3(BJ)": -12.3, "r²SCAN-D4": -5.3, "LC-ωPBE-D3(BJ)": -10.7}}], "B3LYP-D4_harmonic_wavenumbers_cm⁻¹": "100 107 110 120 141 149 158 166 176 188 196 213 215 230 238 240 402 405 414 415 434 438 486 509 516 519 555 582 860 1573 3737 3819 3828 3829 3831 3831", "B3LYP-D4_atoms_Å": "Hf 0.000 0.000 0.000; O -1.220 -0.961 -1.398; O -0.013 -0.359 -2.058; O 1.132 -1.705 0.556; O -1.447 -0.619 1.440; O 1.830 1.009 -0.461; O 0.718 0.802 2.201; O -0.999 1.872 -0.066; H -0.524 2.593 -0.501; H -2.168 -1.161 1.092; H 2.336 1.335 0.295; H 2.053 -1.716 0.260; H -0.013 0.541 2.787; H 0.754 1.770 2.258", "forms_compared_with_outer_waters": {"about": "Each is from its own search, and as DFT left it. Their free energies are by ωB97M-V and the learned potential's vibrations, and are unsure by about 10 kJ/mol. ", "forms": [{"form": "[Hf(O₂)(OH)₄(H₂O)]²⁻", "spin": "singlet", "shape": "pentagonal bipyramidal", "donors": {"O of O₂": 2, "OH": 4, "H₂O": 1}, "free_energy_kJ_per_mol": 0}, {"form": "[Hf(HO₂)(OH)₅]²⁻", "spin": "singlet", "shape": "octahedral", "donors": {"O of HO₂": 1, "OH": 5}, "the_ligands'_movable_protons_are_on": {"O": 1}, "free_energy_kJ_per_mol": 18}]}, "its_clusters_with_outer_waters": [{"hydrogen_bonds_given_to_the_outer_waters": 5, "hydrogen_bonds_taken_from_them": 11, "ωB97M-V_charge_on_them_e": -0.75, "B3LYP-D4_bonds_to_the_centre_Å": {"O of O₂": [2.095, 2.117], "OH": [2.121, 2.125, 2.153, 2.177], "H₂O": [2.338]}, "ωB97M-V_chemical_potential_less_that_with_no_outer_waters_kJ_per_mol": -55.2}], "the_first_cluster's_B3LYP-D4_atoms_Å": "Hf 0.000 0.000 0.000; O -0.883 -1.183 -1.486; O 0.320 -0.506 -2.031; O 1.380 -1.404 0.791; O -1.523 -0.951 1.189; O 1.727 1.285 -0.319; O 0.168 1.049 2.083; O -1.161 1.727 -0.435; H -1.196 1.937 -1.383; H -1.913 -1.735 0.779; H 2.545 0.782 -0.475; H 2.302 -1.221 0.534; H -0.269 0.573 2.829; H -0.147 1.983 2.079; O -0.524 3.621 1.365; H 0.443 3.750 1.241; H -0.791 3.039 0.603; O 2.266 3.497 1.035; H 2.599 3.258 1.912; H 2.108 2.620 0.568; O -0.981 -0.796 3.772; H -1.315 -0.976 2.847; H -0.147 -1.318 3.799; O 1.435 -2.147 3.351; H 1.424 -1.892 2.381; H 1.365 -3.113 3.357; O -0.985 -3.824 -1.666; H -0.879 -4.075 -2.595; H -0.926 -2.824 -1.656; O 1.422 -3.925 -0.260; H 0.562 -4.020 -0.729; H 1.355 -3.038 0.181; O 2.352 -2.257 -2.397; H 2.140 -2.966 -1.751; H 1.580 -1.633 -2.309; O -3.344 1.083 1.055; H -2.836 0.256 1.251; H -2.699 1.515 0.441; O -5.519 0.335 -0.421; H -6.285 0.707 0.039; H -4.738 0.616 0.122; O 3.836 -0.717 -0.676; H 3.431 -1.304 -1.363; H 4.767 -0.976 -0.618; O 1.601 3.069 -2.298; H 1.648 2.397 -1.553; H 1.366 3.902 -1.865; O -0.534 1.671 -3.454; H -0.271 0.824 -3.012; H 0.178 2.283 -3.163"}], "notes_on_the_results": {"doubts": ["[Hf(OH)₆]²⁻: In a cluster with outer waters: It has an imaginary wavenumber of 114i cm⁻¹, which was counted as real, so it may not be a minimum."]}, "run_times": ["a search by a learned potential (OrbMol-v2, with a cheap continuum), with single points by B3LYP-D4 in C-PCM water in PySCF, 4 runs (3 to 17 atoms): 18 to 158 s each on 8 vCPUs (AMD EPYC, Intel Xeon).", "relaxation of the likeliest forms by B3LYP-D4 in C-PCM water, in PySCF, 8 runs (11 to 20 atoms): 87 to 449 s each on 8 vCPUs (AMD EPYC, Intel Xeon).", "a search by a learned potential (OrbMol-v2, with a cheap continuum), with single points and forces by B3LYP-D4 in C-PCM water in PySCF, 3 runs (17 to 20 atoms): 246 to 536 s each on 8 vCPUs (AMD EPYC, Intel Xeon).", "a search by a learned potential (OrbMol-v2, with a cheap continuum and a closed-shell stand-in for the centre), with single points by B3LYP-D4 in C-PCM water in PySCF, 2 runs (13 to 17 atoms): 66 to 190 s each on 8 vCPUs (AMD EPYC, Intel Xeon).", "a search by a learned potential (OrbMol-v2, with a cheap continuum and a closed-shell stand-in for the centre), with single points and forces by B3LYP-D4 in C-PCM water in PySCF, 3 runs (17 to 20 atoms): 197 to 362 s each on 8 vCPUs (AMD EPYC).", "relaxation of the likeliest forms by B3LYP-D4 in C-PCM water, in PySCF, 2 runs (3 to 4 atoms): 17 to 22 s each on 4 vCPUs (AMD EPYC).", "vibrations by B3LYP-D4 in C-PCM water, in PySCF, 3 runs (3 to 11 atoms): 5 to 293 s each on 4 vCPUs (AMD EPYC).", "def2-TZVPD single points in PySCF, in four functionals in SMD water, and in ωB97M-V also in C-PCM and a vacuum, 10 runs (3 to 14 atoms): 11 to 575 s each on 4 vCPUs (AMD EPYC, Intel Xeon).", "vibrations by B3LYP-D4 in C-PCM water, in PySCF, 3 runs (13 to 14 atoms): 157 to 202 s each on 16 vCPUs (AMD EPYC, Intel Xeon).", "a search for forms with more bound waters by a learned potential (OrbMol-v2, with a cheap continuum), with single points by B3LYP-D4 in C-PCM water in PySCF, 2 runs (17 to 19 atoms): 58 to 61 s each on 8 vCPUs (AMD EPYC).", "a search of outer waters by a learned potential (OrbMol-v2, with a cheap continuum), 8 runs (40 to 50 atoms): 453 to 1,081 s each on 32 vCPUs (AMD EPYC, Intel Xeon).", "relaxation with outer waters by B3LYP-D4 in C-PCM water, in PySCF, 13 runs (40 to 50 atoms): 251 to 993 s each on 16 vCPUs (AMD EPYC, Intel Xeon).", "a search of outer waters by a learned potential (OrbMol-v2, with a cheap continuum), with a closed-shell stand-in for the centre, 5 runs (49 to 50 atoms): 599 to 1,255 s each on 32 vCPUs (AMD EPYC, Intel Xeon).", "vibrations with outer waters by B3LYP-D4 in C-PCM water, in PySCF, 11 runs (40 to 50 atoms): 796 to 2,009 s each on 32 vCPUs (AMD EPYC, Intel Xeon).", "def2-TZVPD single points in PySCF, in three functionals in SMD water, 5 runs (49 to 50 atoms): 899 to 1,024 s each on 16 vCPUs (AMD EPYC, Intel Xeon).", "def2-TZVPD single points in PySCF, in three functionals in SMD water, 3 runs (40 atoms): 822 to 1,223 s each on 8 vCPUs (AMD EPYC)."]}